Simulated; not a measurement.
{"material": "PdGe on AlN(10-10)", "family": "contacts to nitride semiconductors", "design": {"semiconductor": "AlN", "face": "(10-10)", "contact": "PdGe"}, "name": "PdGe on AlN(10-10)", "semiconductor": "AlN", "semiconductor_face": "(10-10)", "contact": "PdGe", "contact_structure": "MnP type", "contact_space_group": "Pnma", "spin": "none, so any magnetic order is left out", "terminating_element": null, "segregated_element": null, "method": "Periodic cells of alternating semiconductor and contact, each with two interfaces and its own orientation of the contact, which takes the strain. The learned potential PET-MAD chose each cell's endings and arrangement. Our DFT code then relaxed all but the semiconductor's middle in r²SCAN (PAW, 480 eV). A barrier joins r²SCAN's Fermi level to the bulk's HSE06 band edges through the electrostatic potential in that middle, with spin–orbit coupling in the valence edge. It and the interface energy are means of the cell's two interfaces. The interface energy is against the bulk semiconductor and the strained contact, whose strain energy is the learned potential's, at the chemical potentials given, which are in the middle of any range that is left free, and against the pure element for any added atoms. That with no reservoir has each cell at the potentials that favour it least, of those that the two crystals allow. A relaxation has settled once its forces are under 0.12 eV/Å and the next step promises under 0.03 eV, or once they are under 0.35 eV/Å and two steps have gained under 0.03 eV.", "check_against_measurements": {"summary": "This method failed its comparison with measurements on such contacts. Against published electron barriers of 13 contacts on GaN and AlN, it was 1.16 eV off (root mean square), though studies of n-type and p-type layers differ by more than that among themselves. Within one study, the difference between two contacts was 1.00 eV off, which is worse than the 0.42 eV of predicting none. AlGaN₂, BN, most compounds and interface energies are unchecked. That comparison came before the search was made to favour stoichiometric faces, and a rerun of most of its cases was still worse than predicting none. The calculated gaps of GaN and AlN are 3.15 and 5.61 eV, against a measured 3.43 (Liu et al., MRS Proceedings) and 6.02 (Physical Review B 82, 075208, 2010). So these values are this method's, and aren't known to be a real contact's.", "properties": {}}, "notes": ["every interface is clean and at 0 K; the search lets the outer 3 to 4 Å of each crystal mix, which for a reactive metal can take up most or all of the contact, as that may be only 11 Å thick", "the search is short and can miss the lowest arrangement, and the barriers have no image lowering or band bending", "the k-mesh is shifted to leave out the zone's centre, so states at a band's very edge aren't sampled; a negative barrier means that the Fermi level lies in the band, and its size is rough", "VASP supplied the band edges' small steps from the k-mesh to the true extrema, and the spin–orbit shift", "in choosing the cells, any more or less N than a stoichiometric face has was priced at whichever end of the semiconductor's range of chemical potentials favours it least"], "electron_barrier_eV": 3.05, "hole_barrier_eV": 2.56, "hse06_band_gap_eV": 5.61, "interface_energy_J_per_m2": 2.17, "interface_energy_with_no_reservoir_J_per_m2": 2.39, "values_are": "means over the cells", "cells_without_a_result": 0, "barrier_standard_error_eV": 0.19, "barrier_standard_error_is": "from the 0.27 eV by which such a contact's cells usually scatter", "chemical_potentials_against_the_elements_eV": {"Al": -1.63, "N": -1.63, "Pd": -0.42, "Ge": -0.42}, "cells": [{"contact_face": "(001)", "contact_strains_percent": [3.8, -3.4], "area_angstrom2": 61.8, "formula": "Al72Ge22N72Pd24", "electron_barrier_eV": 2.92, "hole_barrier_eV": 2.69, "interface_energy_J_per_m2": 2.14, "rough_electron_barriers_at_the_semiconductors_upper_and_lower_faces_from_the_field_in_its_middle_eV": [2.83, 3.0], "k_mesh": [4, 4, 1], "largest_force_eV_per_angstrom": 0.107, "relaxation_settled": true, "thickest_mixed_layer_angstrom": 0.0, "contact_atoms": 46, "contact_atoms_over_3.6_angstrom_from_the_semiconductors": 30, "structure_from_the_learned_potential": {"lattice_angstrom": [[3.106, 4.974, 0.0], [-9.318, 4.974, 0.0], [-0.94, 3.026, 36.891]], "species": ["Ge", "Ge", "Ge", "Ge", "Ge", "Ge", "Pd", "Pd", "Pd", "Pd", "Pd", "Pd", "Ge", "Ge", "Al", "Al", "Al", "N", "N", "N", "N", "Al", "N", "Al", "N", "Al", "N", "N", "Al", "Al", "Al", "Al", "N", "N", "N", "Al", "N", "Al", "N", "N", "N", "N", "Al", "Al", "Al", "Al", "Al", "N", "Al", "N", "Al", "N", "Al", "N", "Al", "N", "Al", "N", "Al", "N", "Al", "N", "Al", "N", "Al", "N", "Al", "N", "Al", "N", "Al", "N", "Al", "N", "Al", "N", "Al", "N", "Al", "N", "Al", "N", "Al", "N", "Al", "N", "Al", "N", "Al", "N", "Al", "N", "Al", "N", "Al", "N", "Al", "N", "Al", "N", "Al", "N", "Al", "N", "Al", "N", "Al", "N", "Al", "N", "Al", "N", "Al", "N", "Al", "N", "Al", "N", "Al", "N", "Al", "N", "Al", "N", "Al", "N", "Al", "Al", "Al", "Al", "N", "N", "N", "N", "N", "Al", "Al", "N", "N", "Al", "N", "Al", "Al", "Al", "N", "Al", "N", "N", "Al", "N", "Al", "N", "N", "N", "Al", "Al", "N", "Al", "Ge", "Ge", "Pd", "Pd", "Pd", "Pd", "Pd", "Pd", "Ge", "Ge", "Ge", "Ge", "Ge", "Ge", "Pd", "Pd", "Pd", "Pd", "Pd", "Pd", "Ge", "Ge", "Ge", "Ge", "Ge", "Ge", "Pd", "Pd", "Pd", "Pd", "Pd", "Pd"], "cartesian_positions_angstrom": [[-5.221, 6.976, -15.969], [1.001, 3.719, -15.593], [-2.013, 5.354, -15.736], [-1.698, 2.549, -14.654], [-7.854, 6.008, -14.685], [-4.877, 3.581, -14.593], [-4.342, 8.562, -14.303], [2.31, 5.235, -13.848], [-0.693, 6.349, -13.789], [-5.468, 5.814, -13.61], [-2.821, 4.429, -13.526], [0.376, 3.006, -13.341], [-6.42, 7.956, -12.954], [-3.097, 6.954, -12.912], [-6.191, 4.917, -11.265], [-0.01, 4.946, -11.195], [-0.038, 0.095, -11.201], [0.017, 3.103, -11.152], [-3.115, 3.119, -11.197], [-3.11, 7.975, -11.211], [-6.209, 8.148, -11.077], [-3.121, 4.918, -11.032], [-7.742, 5.579, -10.401], [-1.572, 2.527, -10.376], [1.522, 5.609, -10.345], [-1.506, 7.46, -10.324], [-1.537, 5.578, -10.305], [-4.706, 5.563, -10.291], [1.534, 2.508, -10.287], [-4.669, 7.451, -10.273], [-7.76, 4.987, -8.53], [1.546, 4.992, -8.518], [-1.554, 3.079, -8.533], [-4.664, 3.076, -8.523], [1.554, 3.088, -8.508], [-1.543, 4.969, -8.489], [-4.652, 8.066, -8.516], [-4.678, 4.964, -8.475], [0.004, 0.6, -7.649], [-3.111, 5.566, -7.627], [-6.225, 5.581, -7.624], [0.004, 5.573, -7.62], [-3.101, 2.498, -7.623], [-0.007, 2.501, -7.621], [-3.103, 7.464, -7.613], [-6.213, 7.481, -7.608], [-3.105, 4.982, -5.817], [-3.106, 3.086, -5.834], [0.002, 4.984, -5.818], [-0.001, 3.085, -5.833], [-6.216, 4.986, -5.819], [-3.106, 8.061, -5.832], [0.001, 0.018, -5.829], [-6.21, 8.067, -5.829], [-4.659, 2.501, -4.931], [-1.553, 5.576, -4.931], [-1.553, 2.501, -4.931], [1.553, 5.576, -4.931], [-4.659, 7.475, -4.931], [-4.659, 5.576, -4.931], [1.553, 2.501, -4.931], [-7.765, 5.576, -4.931], [-1.553, 4.988, -3.138], [-1.553, 3.089, -3.138], [1.553, 4.988, -3.138], [1.553, 3.089, -3.138], [-4.659, 4.988, -3.138], [-4.659, 3.089, -3.138], [-7.765, 4.988, -3.138], [-4.659, 8.062, -3.138], [-3.106, 2.501, -2.242], [0.0, 5.576, -2.242], [0.0, 2.501, -2.242], [0.0, 0.602, -2.242], [-3.106, 7.475, -2.242], [-3.106, 5.576, -2.242], [-6.212, 7.475, -2.242], [-6.212, 5.576, -2.242], [0.0, 4.988, -0.448], [0.0, 3.089, -0.448], [0.0, 0.014, -0.448], [-6.212, 8.062, -0.448], [-3.106, 4.988, -0.448], [-3.106, 3.089, -0.448], [-6.212, 4.988, -0.448], [-3.106, 8.062, -0.448], [-1.553, 2.501, 0.448], [1.553, 5.576, 0.448], [1.553, 2.501, 0.448], [-7.765, 5.576, 0.448], [-4.659, 2.501, 0.448], [-1.553, 5.576, 0.448], [-4.659, 7.475, 0.448], [-4.659, 5.576, 0.448], [1.553, 4.988, 2.242], [1.553, 3.089, 2.242], [-7.765, 4.988, 2.242], [-4.659, 8.062, 2.242], [-1.553, 4.988, 2.242], [-1.553, 3.089, 2.242], [-4.659, 4.988, 2.242], [-4.659, 3.089, 2.242], [0.0, 2.501, 3.138], [0.0, 0.602, 3.138], [-6.212, 7.475, 3.138], [-6.212, 5.576, 3.138], [-3.106, 2.501, 3.138], [0.0, 5.576, 3.138], [-3.106, 7.475, 3.138], [-3.106, 5.576, 3.138], [0.0, 0.014, 4.931], [-6.212, 8.062, 4.931], [-6.212, 4.988, 4.931], [-3.106, 8.062, 4.931], [0.0, 4.988, 4.931], [0.0, 3.089, 4.931], [-3.106, 4.988, 4.931], [-3.106, 3.089, 4.931], [1.551, 2.498, 5.819], [-7.766, 5.574, 5.833], [-4.659, 7.476, 5.82], [-4.658, 5.578, 5.83], [-1.554, 2.499, 5.824], [1.554, 5.576, 5.833], [-4.655, 2.501, 5.82], [-1.555, 5.576, 5.832], [-4.663, 4.994, 7.612], [-1.55, 4.98, 7.609], [1.561, 4.986, 7.617], [-7.769, 4.993, 7.623], [1.544, 3.089, 7.622], [-4.645, 3.093, 7.631], [-4.652, 8.064, 7.63], [-1.557, 3.084, 7.638], [-6.212, 5.587, 8.512], [-3.091, 7.475, 8.488], [-6.221, 7.484, 8.494], [-3.102, 5.571, 8.522], [-0.002, 5.571, 8.51], [-0.0, 2.475, 8.506], [-0.001, 0.59, 8.539], [-3.102, 2.486, 8.52], [-3.122, 4.952, 10.285], [0.035, 4.943, 10.27], [-3.058, 8.11, 10.304], [-6.24, 5.04, 10.315], [-6.228, 8.1, 10.31], [-0.013, 3.062, 10.325], [3.114, 5.016, 10.382], [-3.11, 3.067, 10.397], [-4.645, 7.572, 11.073], [-4.653, 5.668, 11.094], [-1.551, 5.54, 11.13], [-7.75, 5.612, 11.211], [-1.573, 7.427, 11.204], [-7.763, 7.455, 11.191], [1.52, 5.532, 11.19], [-1.529, 2.394, 11.222], [-1.365, 4.824, 12.912], [-4.706, 5.87, 12.995], [1.132, 4.747, 13.266], [-5.011, 8.258, 13.597], [-7.24, 6.388, 13.599], [-2.396, 6.942, 13.726], [-0.858, 2.535, 13.826], [-3.457, 4.103, 14.142], [-6.074, 4.247, 14.528], [0.037, 0.212, 14.628], [-3.115, 1.698, 14.683], [0.492, 4.007, 15.529], [-6.005, 7.203, 15.717], [-2.639, 5.642, 15.948], [0.791, 1.718, 16.408], [-2.012, 3.272, 16.496], [-5.099, 4.962, 16.65], [2.483, 4.162, 17.169], [-0.384, 5.728, 17.146], [-3.65, 7.454, 17.237], [-1.132, 1.518, 18.028], [-4.183, 3.102, 17.972], [-7.404, 4.87, 17.818], [1.59, 2.614, 18.906], [-1.484, 4.218, 18.842], [-4.494, 5.87, 19.002], [0.892, 4.97, 19.717], [-1.977, 6.549, 19.704], [-5.168, 8.247, 19.551], [-0.6, 2.465, 20.354], [-3.432, 4.052, 20.436], [-6.752, 5.726, 20.207]]}, "structure_relaxed_in_r2scan": {"lattice_angstrom": [[3.106, 4.974, 0.0], [-9.318, 4.974, 0.0], [-1.08, 2.954, 36.771]], "species": ["Ge", "Ge", "Ge", "Ge", "Ge", "Ge", "Pd", "Pd", "Pd", "Pd", "Pd", "Pd", "Ge", "Ge", "Al", "Al", "Al", "N", "N", "N", "N", "Al", "N", "Al", "N", "Al", "N", "N", "Al", "Al", "Al", "Al", "N", "N", "N", "Al", "N", "Al", "N", "N", "N", "N", "Al", "Al", "Al", "Al", "Al", "N", "Al", "N", "Al", "N", "Al", "N", "Al", "N", "Al", "N", "Al", "N", "Al", "N", "Al", "N", "Al", "N", "Al", "N", "Al", "N", "Al", "N", "Al", "N", "Al", "N", "Al", "N", "Al", "N", "Al", "N", "Al", "N", "Al", "N", "Al", "N", "Al", "N", "Al", "N", "Al", "N", "Al", "N", "Al", "N", "Al", "N", "Al", "N", "Al", "N", "Al", "N", "Al", "N", "Al", "N", "Al", "N", "Al", "N", "Al", "N", "Al", "N", "Al", "N", "Al", "N", "Al", "N", "Al", "N", "Al", "Al", "Al", "Al", "N", "N", "N", "N", "N", "Al", "Al", "N", "N", "Al", "N", "Al", "Al", "Al", "N", "Al", "N", "N", "Al", "N", "Al", "N", "N", "N", "Al", "Al", "N", "Al", "Ge", "Ge", "Pd", "Pd", "Pd", "Pd", "Pd", "Pd", "Ge", "Ge", "Ge", "Ge", "Ge", "Ge", "Pd", "Pd", "Pd", "Pd", "Pd", "Pd", "Ge", "Ge", "Ge", "Ge", "Ge", "Ge", "Pd", "Pd", "Pd", "Pd", "Pd", "Pd"], "cartesian_positions_angstrom": [[-5.105, 7.076, -15.902], [1.101, 3.812, -15.577], [-1.936, 5.369, -15.714], [-1.661, 2.616, -14.668], [-7.843, 6.079, -14.674], [-4.845, 3.6, -14.512], [-4.326, 8.666, -14.178], [2.327, 5.322, -13.82], [-0.559, 6.307, -13.678], [-5.457, 5.862, -13.599], [-2.772, 4.482, -13.5], [0.352, 3.16, -13.32], [-6.45, 8.009, -12.963], [-3.016, 6.97, -12.91], [-6.197, 4.914, -11.292], [-0.011, 4.994, -11.231], [-0.051, 0.125, -11.23], [0.02, 3.147, -11.108], [-3.11, 3.137, -11.141], [-3.099, 7.978, -11.192], [-6.211, 8.166, -11.086], [-3.116, 4.941, -11.041], [-7.743, 5.589, -10.406], [-1.559, 2.545, -10.362], [1.526, 5.629, -10.324], [-1.504, 7.469, -10.309], [-1.539, 5.591, -10.279], [-4.715, 5.567, -10.293], [1.535, 2.522, -10.297], [-4.672, 7.453, -10.296], [-7.762, 4.995, -8.555], [1.545, 4.997, -8.533], [-1.55, 3.087, -8.505], [-4.668, 3.086, -8.502], [1.56, 3.093, -8.501], [-1.54, 4.974, -8.496], [-4.652, 8.071, -8.522], [-4.678, 4.972, -8.492], [0.006, 0.6, -7.645], [-3.113, 5.571, -7.621], [-6.226, 5.581, -7.623], [0.006, 5.576, -7.61], [-3.101, 2.502, -7.624], [-0.001, 2.503, -7.627], [-3.107, 7.469, -7.62], [-6.21, 7.483, -7.619], [-3.106, 4.982, -5.824], [-3.106, 3.086, -5.825], [0.002, 4.982, -5.824], [0.001, 3.082, -5.826], [-6.217, 4.986, -5.828], [-3.107, 8.06, -5.827], [0.002, 0.016, -5.838], [-6.209, 8.063, -5.827], [-4.659, 2.501, -4.931], [-1.553, 5.576, -4.931], [-1.553, 2.501, -4.931], [1.553, 5.576, -4.931], [-4.659, 7.475, -4.931], [-4.659, 5.576, -4.931], [1.553, 2.501, -4.931], [-7.765, 5.576, -4.931], [-1.553, 4.988, -3.138], [-1.553, 3.089, -3.138], [1.553, 4.988, -3.138], [1.553, 3.089, -3.138], [-4.659, 4.988, -3.138], [-4.659, 3.089, -3.138], [-7.765, 4.988, -3.138], [-4.659, 8.062, -3.138], [-3.106, 2.501, -2.242], [0.0, 5.576, -2.242], [0.0, 2.501, -2.242], [0.0, 0.602, -2.242], [-3.106, 7.475, -2.242], [-3.106, 5.576, -2.242], [-6.212, 7.475, -2.242], [-6.212, 5.576, -2.242], [0.0, 4.988, -0.448], [0.0, 3.089, -0.448], [0.0, 0.014, -0.448], [-6.212, 8.062, -0.448], [-3.106, 4.988, -0.448], [-3.106, 3.089, -0.448], [-6.212, 4.988, -0.448], [-3.106, 8.062, -0.448], [-1.553, 2.501, 0.448], [1.553, 5.576, 0.448], [1.553, 2.501, 0.448], [-7.765, 5.576, 0.448], [-4.659, 2.501, 0.448], [-1.553, 5.576, 0.448], [-4.659, 7.475, 0.448], [-4.659, 5.576, 0.448], [1.553, 4.988, 2.242], [1.553, 3.089, 2.242], [-7.765, 4.988, 2.242], [-4.659, 8.062, 2.242], [-1.553, 4.988, 2.242], [-1.553, 3.089, 2.242], [-4.659, 4.988, 2.242], [-4.659, 3.089, 2.242], [0.0, 2.501, 3.138], [0.0, 0.602, 3.138], [-6.212, 7.475, 3.138], [-6.212, 5.576, 3.138], [-3.106, 2.501, 3.138], [0.0, 5.576, 3.138], [-3.106, 7.475, 3.138], [-3.106, 5.576, 3.138], [0.0, 0.014, 4.931], [-6.212, 8.062, 4.931], [-6.212, 4.988, 4.931], [-3.106, 8.062, 4.931], [0.0, 4.988, 4.931], [0.0, 3.089, 4.931], [-3.106, 4.988, 4.931], [-3.106, 3.089, 4.931], [1.552, 2.498, 5.825], [-7.765, 5.572, 5.826], [-4.658, 7.474, 5.829], [-4.657, 5.574, 5.828], [-1.555, 2.498, 5.83], [1.553, 5.575, 5.825], [-4.656, 2.501, 5.831], [-1.555, 5.574, 5.827], [-4.661, 4.997, 7.623], [-1.554, 4.984, 7.616], [1.558, 4.988, 7.621], [-7.769, 4.994, 7.625], [1.546, 3.09, 7.615], [-4.65, 3.094, 7.631], [-4.647, 8.062, 7.628], [-1.563, 3.087, 7.63], [-6.213, 5.59, 8.499], [-3.091, 7.48, 8.523], [-6.22, 7.488, 8.507], [-3.101, 5.576, 8.523], [-0.006, 5.576, 8.495], [-0.003, 2.482, 8.51], [-0.0, 0.598, 8.516], [-3.106, 2.491, 8.538], [-3.116, 4.962, 10.304], [0.024, 4.954, 10.268], [-3.061, 8.114, 10.329], [-6.243, 5.042, 10.31], [-6.224, 8.114, 10.292], [-0.026, 3.072, 10.302], [3.114, 5.027, 10.37], [-3.109, 3.074, 10.382], [-4.659, 7.578, 11.112], [-4.66, 5.677, 11.076], [-1.543, 5.56, 11.139], [-7.752, 5.655, 11.162], [-1.559, 7.455, 11.267], [-7.771, 7.504, 11.204], [1.52, 5.536, 11.142], [-1.528, 2.395, 11.238], [-1.352, 4.766, 12.899], [-4.766, 5.793, 12.985], [1.145, 4.648, 13.21], [-5.051, 8.156, 13.584], [-7.304, 6.249, 13.48], [-2.465, 6.855, 13.756], [-0.848, 2.47, 13.79], [-3.501, 3.923, 13.907], [-6.122, 4.138, 14.552], [0.0, 0.118, 14.638], [-3.121, 1.593, 14.654], [0.448, 3.978, 15.513], [-6.144, 7.081, 15.624], [-2.777, 5.466, 15.845], [0.745, 1.709, 16.377], [-2.05, 3.181, 16.424], [-5.211, 4.931, 16.686], [2.525, 4.092, 17.09], [-0.546, 5.698, 17.09], [-3.872, 7.491, 16.809], [-1.23, 1.418, 17.952], [-4.214, 3.069, 17.908], [-7.492, 4.832, 17.78], [1.57, 2.567, 18.839], [-1.556, 4.156, 18.768], [-4.455, 5.956, 18.853], [0.845, 4.934, 19.68], [-2.03, 6.484, 19.605], [-5.205, 8.232, 19.536], [-0.604, 2.431, 20.246], [-3.609, 4.042, 20.327], [-6.644, 5.667, 20.068]]}}, {"contact_face": "(100)", "contact_strains_percent": [-1.1, -6.8], "area_angstrom2": 61.8, "formula": "Al72Ge24N72Pd30", "electron_barrier_eV": 3.18, "hole_barrier_eV": 2.43, "interface_energy_J_per_m2": 2.2, "k_mesh": [4, 4, 1], "largest_force_eV_per_angstrom": 0.105, "relaxation_settled": true, "thickest_mixed_layer_angstrom": 0.0, "contact_atoms": 54, "contact_atoms_over_3.6_angstrom_from_the_semiconductors": 38, "structure_from_the_learned_potential": {"lattice_angstrom": [[6.212, 0.0, 0.0], [0.0, 9.947, 0.0], [-1.591, -0.848, 38.529]], "species": ["Pd", "Pd", "Pd", "Pd", "Pd", "Pd", "Ge", "Ge", "Ge", "Ge", "Ge", "Ge", "Pd", "Pd", "Pd", "Pd", "Pd", "Pd", "N", "N", "N", "N", "Al", "Al", "Al", "Al", "Al", "Al", "N", "Al", "Al", "N", "N", "N", "N", "N", "Al", "Al", "N", "N", "Al", "Al", "N", "N", "N", "N", "Al", "Al", "Al", "Al", "Al", "N", "Al", "N", "Al", "N", "Al", "N", "Al", "N", "Al", "N", "Al", "N", "Al", "N", "Al", "N", "Al", "N", "Al", "N", "Al", "N", "Al", "N", "Al", "N", "Al", "N", "Al", "N", "Al", "N", "Al", "N", "Al", "N", "Al", "N", "Al", "N", "Al", "N", "Al", "N", "Al", "N", "Al", "N", "Al", "N", "Al", "N", "Al", "N", "Al", "N", "Al", "N", "Al", "N", "Al", "N", "Al", "N", "Al", "N", "Al", "N", "Al", "N", "Al", "N", "Al", "N", "Al", "N", "Al", "N", "Al", "Al", "Al", "Al", "N", "N", "N", "N", "Al", "Al", "N", "N", "Al", "Al", "N", "N", "N", "N", "Al", "N", "N", "Al", "Al", "Al", "Al", "Al", "Al", "Al", "N", "N", "N", "N", "Pd", "Pd", "Pd", "Pd", "Pd", "Pd", "Ge", "Ge", "Ge", "Ge", "Ge", "Ge", "Pd", "Pd", "Pd", "Pd", "Pd", "Pd", "Ge", "Ge", "Ge", "Ge", "Ge", "Ge", "Pd", "Pd", "Pd", "Pd", "Pd", "Pd", "Ge", "Ge", "Ge", "Ge", "Ge", "Ge"], "cartesian_positions_angstrom": [[0.352, 5.296, -16.305], [0.413, 2.034, -16.315], [2.769, 0.319, -16.31], [0.4, 8.54, -16.273], [2.747, 3.668, -16.113], [2.727, 6.9, -16.113], [5.027, 6.968, -15.084], [5.098, 3.584, -15.064], [5.277, 0.334, -15.056], [1.936, 8.647, -14.267], [1.824, 1.922, -14.226], [1.979, 5.282, -14.118], [5.829, 5.307, -13.503], [3.469, 0.361, -13.488], [5.904, 8.52, -13.346], [3.44, 3.466, -13.277], [3.413, 7.05, -13.164], [5.851, 1.916, -13.156], [6.207, 3.046, -11.215], [6.2, 8.136, -11.196], [3.11, 8.011, -11.176], [3.113, 3.174, -11.151], [6.184, 9.985, -11.134], [3.124, 5.016, -11.127], [6.203, 4.893, -11.092], [3.107, 9.868, -11.092], [1.567, 2.504, -10.374], [1.523, 7.476, -10.374], [1.538, 5.586, -10.33], [4.645, 2.506, -10.337], [4.683, 7.48, -10.334], [1.557, 0.611, -10.332], [4.679, 5.593, -10.282], [4.634, 0.616, -10.279], [1.554, 3.085, -8.545], [1.546, 8.059, -8.547], [1.555, 4.979, -8.503], [1.547, 9.954, -8.504], [4.659, 3.087, -8.521], [4.663, 8.061, -8.52], [4.658, 4.977, -8.479], [4.657, 9.952, -8.478], [3.101, 5.577, -7.622], [0.005, 5.574, -7.618], [3.097, 0.6, -7.619], [0.002, 0.604, -7.62], [3.101, 7.478, -7.634], [0.003, 2.504, -7.63], [3.102, 2.502, -7.628], [0.002, 7.475, -7.624], [3.104, 0.012, -5.821], [3.104, 8.06, -5.836], [3.105, 4.987, -5.822], [3.105, 3.088, -5.834], [6.213, 0.013, -5.821], [6.213, 8.062, -5.832], [6.214, 4.985, -5.821], [6.213, 3.087, -5.834], [1.553, 7.475, -4.931], [1.553, 5.576, -4.931], [1.553, 2.501, -4.931], [1.553, 0.602, -4.931], [4.659, 7.475, -4.931], [4.659, 5.576, -4.931], [4.659, 2.501, -4.931], [4.659, 0.602, -4.931], [4.659, 0.014, -3.138], [4.659, 8.062, -3.138], [4.659, 4.988, -3.138], [4.659, 3.089, -3.138], [1.553, 0.014, -3.138], [1.553, 8.062, -3.138], [1.553, 4.988, -3.138], [1.553, 3.089, -3.138], [3.106, 7.475, -2.242], [3.106, 5.576, -2.242], [3.106, 2.501, -2.242], [3.106, 0.602, -2.242], [6.212, 7.475, -2.242], [6.212, 5.576, -2.242], [6.212, 2.501, -2.242], [6.212, 0.602, -2.242], [6.212, 0.014, -0.448], [6.212, 8.062, -0.448], [6.212, 4.988, -0.448], [6.212, 3.089, -0.448], [3.106, 0.014, -0.448], [3.106, 8.062, -0.448], [3.106, 4.988, -0.448], [3.106, 3.089, -0.448], [4.659, 7.475, 0.448], [4.659, 5.576, 0.448], [4.659, 2.501, 0.448], [4.659, 0.602, 0.448], [1.553, 7.475, 0.448], [1.553, 5.576, 0.448], [1.553, 2.501, 0.448], [1.553, 0.602, 0.448], [1.553, 0.014, 2.242], [1.553, 8.062, 2.242], [1.553, 4.988, 2.242], [1.553, 3.089, 2.242], [4.659, 0.014, 2.242], [4.659, 8.062, 2.242], [4.659, 4.988, 2.242], [4.659, 3.089, 2.242], [6.212, 7.475, 3.138], [6.212, 5.576, 3.138], [6.212, 2.501, 3.138], [6.212, 0.602, 3.138], [3.106, 7.475, 3.138], [3.106, 5.576, 3.138], [3.106, 2.501, 3.138], [3.106, 0.602, 3.138], [3.106, 0.014, 4.931], [3.106, 8.062, 4.931], [3.106, 4.988, 4.931], [3.106, 3.089, 4.931], [6.212, 0.014, 4.931], [6.212, 8.062, 4.931], [6.212, 4.988, 4.931], [6.212, 3.089, 4.931], [1.552, 7.475, 5.821], [1.551, 5.576, 5.831], [1.551, 2.499, 5.821], [1.551, 0.602, 5.834], [4.661, 7.473, 5.821], [4.66, 5.575, 5.835], [4.66, 2.501, 5.822], [4.66, 0.603, 5.834], [1.551, 4.991, 7.623], [4.663, 9.964, 7.627], [1.55, 9.967, 7.63], [4.664, 4.994, 7.633], [1.547, 3.09, 7.618], [4.667, 8.063, 7.619], [1.551, 8.067, 7.62], [4.663, 3.093, 7.622], [3.108, 7.47, 8.479], [3.106, 2.494, 8.48], [3.102, 5.579, 8.52], [3.107, 0.604, 8.522], [0.006, 7.472, 8.503], [6.209, 2.496, 8.503], [0.007, 5.577, 8.544], [6.211, 0.602, 8.544], [3.13, 8.082, 10.282], [3.085, 3.111, 10.282], [3.081, 4.998, 10.334], [6.206, 8.076, 10.33], [0.012, 3.104, 10.328], [3.12, 9.972, 10.338], [0.029, 4.994, 10.371], [6.197, 9.969, 10.374], [4.657, 7.386, 11.095], [1.559, 2.416, 11.089], [4.638, 2.536, 11.13], [1.578, 7.503, 11.131], [4.652, 0.693, 11.154], [4.653, 5.528, 11.174], [1.562, 5.656, 11.191], [1.556, 0.569, 11.211], [1.926, 9.386, 13.144], [4.36, 4.555, 13.161], [4.341, 0.969, 13.284], [1.876, 6.034, 13.34], [4.313, 7.825, 13.492], [1.963, 2.777, 13.505], [5.807, 2.785, 14.112], [5.964, 9.378, 14.239], [5.84, 6.156, 14.259], [2.492, 7.8, 15.043], [2.692, 1.067, 15.086], [2.738, 4.463, 15.069], [5.051, 4.398, 16.088], [5.038, 1.16, 16.13], [1.163, 6.053, 16.261], [5.006, 7.773, 16.312], [1.151, 9.477, 16.338], [1.211, 2.78, 16.299], [3.542, 9.441, 17.375], [3.549, 2.788, 17.345], [3.548, 6.07, 17.337], [0.441, 7.742, 18.144], [0.378, 1.163, 18.131], [0.379, 4.424, 18.083], [4.268, 7.722, 19.261], [4.282, 1.169, 19.257], [4.29, 4.439, 19.243], [1.905, 9.444, 19.283], [1.913, 2.807, 19.278], [1.908, 6.05, 19.264], [5.736, 9.406, 20.395], [5.818, 2.818, 20.424], [5.806, 6.08, 20.416], [2.627, 7.725, 21.164], [2.645, 1.156, 21.181], [2.642, 4.433, 21.178]]}, "structure_relaxed_in_r2scan": {"lattice_angstrom": [[6.212, 0.0, 0.0], [0.0, 9.947, 0.0], [-1.579, -0.855, 38.594]], "species": ["Pd", "Pd", "Pd", "Pd", "Pd", "Pd", "Ge", "Ge", "Ge", "Ge", "Ge", "Ge", "Pd", "Pd", "Pd", "Pd", "Pd", "Pd", "N", "N", "N", "N", "Al", "Al", "Al", "Al", "Al", "Al", "N", "Al", "Al", "N", "N", "N", "N", "N", "Al", "Al", "N", "N", "Al", "Al", "N", "N", "N", "N", "Al", "Al", "Al", "Al", "Al", "N", "Al", "N", "Al", "N", "Al", "N", "Al", "N", "Al", "N", "Al", "N", "Al", "N", "Al", "N", "Al", "N", "Al", "N", "Al", "N", "Al", "N", "Al", "N", "Al", "N", "Al", "N", "Al", "N", "Al", "N", "Al", "N", "Al", "N", "Al", "N", "Al", "N", "Al", "N", "Al", "N", "Al", "N", "Al", "N", "Al", "N", "Al", "N", "Al", "N", "Al", "N", "Al", "N", "Al", "N", "Al", "N", "Al", "N", "Al", "N", "Al", "N", "Al", "N", "Al", "N", "Al", "N", "Al", "N", "Al", "Al", "Al", "Al", "N", "N", "N", "N", "Al", "Al", "N", "N", "Al", "Al", "N", "N", "N", "N", "Al", "N", "N", "Al", "Al", "Al", "Al", "Al", "Al", "Al", "N", "N", "N", "N", "Pd", "Pd", "Pd", "Pd", "Pd", "Pd", "Ge", "Ge", "Ge", "Ge", "Ge", "Ge", "Pd", "Pd", "Pd", "Pd", "Pd", "Pd", "Ge", "Ge", "Ge", "Ge", "Ge", "Ge", "Pd", "Pd", "Pd", "Pd", "Pd", "Pd", "Ge", "Ge", "Ge", "Ge", "Ge", "Ge"], "cartesian_positions_angstrom": [[0.359, 5.332, -16.338], [0.408, 2.012, -16.331], [2.76, 0.334, -16.331], [0.389, 8.602, -16.306], [2.74, 3.689, -16.168], [2.716, 6.946, -16.168], [5.014, 6.999, -15.141], [5.113, 3.609, -15.082], [5.283, 0.344, -15.039], [1.917, 8.69, -14.306], [1.832, 1.963, -14.282], [2.012, 5.289, -14.224], [5.874, 5.371, -13.543], [3.448, 0.414, -13.504], [5.904, 8.476, -13.313], [3.466, 3.495, -13.266], [3.391, 7.063, -13.186], [5.878, 1.936, -13.145], [6.204, 3.044, -11.177], [6.204, 8.16, -11.167], [3.117, 8.017, -11.164], [3.115, 3.189, -11.129], [6.186, 10.008, -11.147], [3.123, 5.022, -11.111], [6.196, 4.893, -11.136], [3.11, 9.871, -11.116], [1.57, 2.505, -10.368], [1.527, 7.481, -10.374], [1.527, 5.588, -10.332], [4.64, 2.505, -10.327], [4.687, 7.484, -10.333], [1.566, 0.613, -10.326], [4.687, 5.595, -10.28], [4.628, 0.616, -10.272], [1.553, 3.084, -8.537], [1.549, 8.057, -8.542], [1.55, 4.978, -8.514], [1.55, 9.952, -8.513], [4.658, 3.087, -8.512], [4.663, 8.059, -8.516], [4.662, 4.977, -8.487], [4.656, 9.949, -8.485], [3.101, 5.574, -7.627], [0.006, 5.574, -7.617], [3.097, 0.599, -7.617], [0.003, 0.6, -7.622], [3.102, 7.474, -7.636], [0.003, 2.5, -7.63], [3.102, 2.5, -7.626], [0.004, 7.474, -7.626], [3.104, 0.01, -5.823], [3.104, 8.059, -5.836], [3.104, 4.987, -5.826], [3.105, 3.089, -5.832], [6.214, 0.013, -5.824], [6.213, 8.062, -5.831], [6.214, 4.984, -5.822], [6.213, 3.087, -5.833], [1.553, 7.475, -4.931], [1.553, 5.576, -4.931], [1.553, 2.501, -4.931], [1.553, 0.602, -4.931], [4.659, 7.475, -4.931], [4.659, 5.576, -4.931], [4.659, 2.501, -4.931], [4.659, 0.602, -4.931], [4.659, 0.014, -3.138], [4.659, 8.062, -3.138], [4.659, 4.988, -3.138], [4.659, 3.089, -3.138], [1.553, 0.014, -3.138], [1.553, 8.062, -3.138], [1.553, 4.988, -3.138], [1.553, 3.089, -3.138], [3.106, 7.475, -2.242], [3.106, 5.576, -2.242], [3.106, 2.501, -2.242], [3.106, 0.602, -2.242], [6.212, 7.475, -2.242], [6.212, 5.576, -2.242], [6.212, 2.501, -2.242], [6.212, 0.602, -2.242], [6.212, 0.014, -0.448], [6.212, 8.062, -0.448], [6.212, 4.988, -0.448], [6.212, 3.089, -0.448], [3.106, 0.014, -0.448], [3.106, 8.062, -0.448], [3.106, 4.988, -0.448], [3.106, 3.089, -0.448], [4.659, 7.475, 0.448], [4.659, 5.576, 0.448], [4.659, 2.501, 0.448], [4.659, 0.602, 0.448], [1.553, 7.475, 0.448], [1.553, 5.576, 0.448], [1.553, 2.501, 0.448], [1.553, 0.602, 0.448], [1.553, 0.014, 2.242], [1.553, 8.062, 2.242], [1.553, 4.988, 2.242], [1.553, 3.089, 2.242], [4.659, 0.014, 2.242], [4.659, 8.062, 2.242], [4.659, 4.988, 2.242], [4.659, 3.089, 2.242], [6.212, 7.475, 3.138], [6.212, 5.576, 3.138], [6.212, 2.501, 3.138], [6.212, 0.602, 3.138], [3.106, 7.475, 3.138], [3.106, 5.576, 3.138], [3.106, 2.501, 3.138], [3.106, 0.602, 3.138], [3.106, 0.014, 4.931], [3.106, 8.062, 4.931], [3.106, 4.988, 4.931], [3.106, 3.089, 4.931], [6.212, 0.014, 4.931], [6.212, 8.062, 4.931], [6.212, 4.988, 4.931], [6.212, 3.089, 4.931], [1.551, 7.474, 5.824], [1.552, 5.576, 5.83], [1.551, 2.497, 5.822], [1.552, 0.6, 5.833], [4.661, 7.471, 5.822], [4.66, 5.573, 5.834], [4.661, 2.5, 5.824], [4.66, 0.603, 5.831], [1.55, 4.988, 7.622], [4.663, 9.96, 7.625], [1.549, 9.961, 7.631], [4.664, 4.989, 7.634], [1.547, 3.087, 7.616], [4.667, 8.06, 7.616], [1.55, 8.063, 7.622], [4.664, 3.089, 7.624], [3.109, 7.464, 8.484], [3.104, 2.491, 8.483], [3.102, 5.574, 8.51], [3.107, 0.601, 8.512], [0.003, 7.466, 8.512], [6.212, 2.492, 8.511], [0.006, 5.571, 8.538], [6.209, 0.598, 8.537], [3.138, 8.078, 10.274], [3.08, 3.109, 10.274], [3.08, 4.998, 10.325], [6.196, 8.074, 10.326], [0.022, 3.102, 10.327], [3.125, 9.968, 10.326], [0.028, 4.994, 10.369], [6.191, 9.966, 10.368], [4.655, 7.377, 11.119], [1.567, 2.413, 11.117], [4.639, 2.541, 11.124], [1.576, 7.519, 11.142], [4.648, 0.702, 11.139], [4.65, 5.524, 11.152], [1.565, 5.673, 11.162], [1.558, 0.567, 11.171], [1.908, 9.392, 13.109], [4.353, 4.533, 13.158], [4.344, 0.965, 13.283], [1.861, 5.999, 13.316], [4.328, 7.866, 13.51], [1.917, 2.803, 13.536], [5.769, 2.792, 14.214], [5.977, 9.388, 14.306], [5.833, 6.163, 14.281], [2.48, 7.819, 15.031], [2.681, 1.071, 15.103], [2.739, 4.475, 15.105], [5.052, 4.43, 16.148], [5.037, 1.18, 16.174], [1.171, 6.101, 16.275], [5.01, 7.778, 16.324], [1.155, 9.457, 16.381], [1.197, 2.795, 16.317], [3.534, 9.454, 17.396], [3.548, 2.803, 17.379], [3.54, 6.089, 17.364], [0.439, 7.76, 18.179], [0.396, 1.179, 18.16], [0.398, 4.444, 18.127], [4.281, 7.743, 19.251], [4.276, 1.16, 19.282], [4.29, 4.455, 19.27], [1.902, 9.453, 19.343], [1.916, 2.815, 19.313], [1.91, 6.083, 19.295], [5.746, 9.422, 20.417], [5.801, 2.812, 20.447], [5.787, 6.102, 20.44], [2.651, 7.75, 21.18], [2.666, 1.165, 21.235], [2.641, 4.456, 21.206]]}}], "notes_on_the_results": {"notes": ["the search could add or remove atoms at the chemical potentials given, as if from a reservoir, and the interface energy includes what that gained; had the two crystals been their only source, with pure elements left over, the same cells would give 2.39 J/m², or less if those elements reacted in turn"]}, "run_times": ["structure search with the learned potential PET-MAD, 2 runs (190 to 198 atoms): 1,058 to 1,093 s each on 16 vCPUs (AMD EPYC).", "r²SCAN relaxation in our DFT code, 2 runs (190 to 198 atoms): 194 to 480 s each on 16 vCPUs (AMD EPYC).", "r²SCAN single point in our DFT code (190 atoms): 890 s on 16 vCPUs (Intel Xeon).", "r²SCAN single point in our DFT code (198 atoms): 282 s on 16 vCPUs (Intel Xeon)."]}